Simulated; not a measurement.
{"formula": "Mo2CoPt", "space_group": "Pmmm", "property": "Bader charges", "method": {"name": "r²SCAN, with Bader's analysis of the density", "program": "our DFT code", "known_error": "In our tests on over 100 crystals, our DFT code's and VASP's mean charges of an element differed by 0.01 e in the median, and by about 0.3 e at most, in perchlorates, where our DFT code's match a calculation with all the electrons."}, "notes": ["A Bader charge is not an oxidation state: in a salt it's usually smaller, and in an alloy it also counts how the atoms share the space.", "Our own script averages the atoms' charges, and gives any maximum of the density on a bond between two like atoms of a non-metal or metalloid to those atoms.", "Electrons between the atoms, as in an electride, count as an atom's unless the density has a maximum there.", "The values leave out spin–orbit coupling.", "The remaining notes are on the crystal's structure and ground state.", "r²SCAN puts the magnetic metals Cr, Fe and Co too low in energy beside many of their compounds, so one that has been made can seem unstable, most of all where that element is among its competing phases.", "r²SCAN can give a metal moments that are too large, or that the real one lacks, and can choose the wrong order."], "values": {"mean_charges_e": {"Mo": 0.6, "Co": -0.16, "Pt": -1.05}, "mean_basin_volumes_Å3": {"Mo": 13.6, "Co": 11.8, "Pt": 18.0}}, "structure": {"cell": {"a": 2.698, "b": 3.892, "c": 5.423}, "sites": [["Mo", "2q", 0, 0, 0.2303], ["Co", "1f", 0.5, 0.5, 0], ["Pt", "1h", 0.5, 0.5, 0.5]], "relaxed_in": "r²SCAN", "starting_structure": "a calculated one from the Alexandria database"}, "ground_state": {"method": "r²SCAN", "program": "our DFT code", "energy_above_hull_meV_per_atom": 65, "magnetic_order": "antiferromagnetic"}, "run_times": {"this_property": ["Our DFT code, r²SCAN single point with Bader charges (8 atoms, 880 k-points, spin-polarised): 32 s on 16 vCPUs (Intel Xeon)."]}}